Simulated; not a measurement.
{"formula": "Y2Ta2C3", "space_group": "C2/m", "property": "Bader charges", "method": {"name": "r²SCAN, with Bader's analysis of the density", "program": "our DFT code", "known_error": "In our tests on over 100 crystals, our DFT code's and VASP's mean charges of an element differed by 0.01 e in the median, and by about 0.3 e at most, in perchlorates, where our DFT code's match a calculation with all the electrons."}, "notes": ["A Bader charge is not an oxidation state: in a salt it's usually smaller, and in an alloy it also counts how the atoms share the space.", "Our own script averages the atoms' charges, and gives any maximum of the density on a bond between two like atoms of a non-metal or metalloid to those atoms.", "Electrons between the atoms, as in an electride, count as an atom's unless the density has a maximum there.", "The values leave out spin–orbit coupling."], "values": {"mean_charges_e": {"Y": 1.73, "Ta": 1.35, "C": -2.05}, "mean_basin_volumes_Å3": {"Y": 14.7, "Ta": 17.0, "C": 15.4}}, "structure": {"cell": {"a": 11.732, "b": 3.465, "c": 5.722, "beta": 109.51}, "sites": [["Y", "4i", 0.3849, 0, 0.6872], ["Ta", "4i", 0.1454, 0, 0.858], ["C", "2a", 0, 0, 0], ["C", "4i", 0.2707, 0, 0.2326]], "relaxed_in": "r²SCAN", "starting_structure": "a calculated one, made by putting other elements into a structure from the Materials Project or the Crystallography Open Database and relaxing it with the learned potential PET-OMat"}, "ground_state": {"method": "r²SCAN", "program": "our DFT code", "energy_above_hull_meV_per_atom": 28, "magnetic_order": "none"}, "notes_on_the_results": {"notes": ["The remaining notes are on the crystal's structure and ground state.", "Another structure of this formula, one from Alexandria in space group C2/m too but with its atoms arranged differently, lies 28 meV per atom below the crystal."]}, "run_times": {"this_property": ["Our DFT code, r²SCAN single point with Bader charges (7 atoms, 972 k-points): 12 s on 16 vCPUs (Intel Xeon)."]}}